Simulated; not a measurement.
{"series": "Adatoms on Cu(110)", "what_changes": "the adatom", "about": "These values are gathered from the members' own records, and the series may have further members that aren't given here. A pair of members is compared in the methods that have both. The methods disagree on it if two put it in opposite orders, each by more than any stated margin, and it's otherwise too close to tell if one is within that margin. Signs are counted likewise. A percentage is null where the mean size is within the margin. Agreement between methods doesn't show that they're right.", "quantities": [{"quantity": "barrier for hopping, in the easiest direction, in eV", "methods_and_checks": ["Plane-wave PAW in the DFT code. Sites and paths were searched on a learned potential that was corrected to each member's first method, and were converged in every semilocal one, while any hybrid's values are single points. A barrier for hopping is the highest saddle on the lowest route that was found from the adatom's lowest site to a copy of it, less that site's energy. On flat faces, mostly of metals, r²SCAN+rVV10's barriers have a median error of 26% against 87 measurements, which misses our mark of 20%."], "members": [{"member": "H", "r²SCAN+rVV10": 0.154, "PBEsol": 0.138, "RPBE": 0.158}, {"member": "B", "note": "Its own record lists a doubt, and the adatom is only metastable on the surface.", "r²SCAN+rVV10": 0.223, "PBEsol": 0.225, "RPBE": 0.214}, {"member": "N", "r²SCAN+rVV10": 0.396, "PBEsol": 0.368, "RPBE": 0.314}, {"member": "O", "r²SCAN+rVV10": 0.141, "PBEsol": 0.151, "RPBE": 0.205}, {"member": "F", "r²SCAN+rVV10": 0.364, "PBEsol": 0.387, "RPBE": 0.378}, {"member": "Na", "r²SCAN+rVV10": 0.046, "PBEsol": 0.055, "RPBE": 0.053}, {"member": "Mg", "note": "Its own record lists a doubt.", "r²SCAN+rVV10": 0.126, "PBEsol": 0.136, "RPBE": 0.126}, {"member": "Al", "r²SCAN+rVV10": 0.229, "PBEsol": 0.232, "RPBE": 0.214}, {"member": "Si", "r²SCAN+rVV10": 0.333, "PBEsol": 0.332, "RPBE": 0.315}, {"member": "P", "r²SCAN+rVV10": 0.42, "PBEsol": 0.414, "RPBE": 0.391}, {"member": "S", "r²SCAN+rVV10": 0.405, "PBEsol": 0.385, "RPBE": 0.336}, {"member": "Cl", "r²SCAN+rVV10": 0.199, "PBEsol": 0.206, "RPBE": 0.289}, {"member": "Ti", "note": "Its own record lists a doubt, and the adatom is only metastable on the surface. A rearranged structure has an adsorption energy of -4.22 eV in r²SCAN+rVV10.", "r²SCAN+rVV10": 0.221, "PBEsol": 0.138, "RPBE": 0.17}, {"member": "V", "note": "Its own record lists a doubt, and the adatom is only metastable on the surface. A rearranged structure has an adsorption energy of -3.71 eV in r²SCAN+rVV10.", "r²SCAN+rVV10": 0.16, "PBEsol": 0.179, "RPBE": 0.158}, {"member": "Cr", "r²SCAN+rVV10": 0.166, "PBEsol": 0.184, "RPBE": 0.162}, {"member": "Mn", "r²SCAN+rVV10": 0.14, "PBEsol": 0.165, "RPBE": 0.141}, {"member": "Fe", "note": "Its own record lists a doubt, and the adatom is only metastable on the surface.", "r²SCAN+rVV10": 0.402, "PBEsol": 0.339}, {"member": "Co", "note": "Its own record lists a doubt, and the adatom is only metastable on the surface.", "r²SCAN+rVV10": 0.352, "PBEsol": 0.36}, {"member": "Ni", "r²SCAN+rVV10": 0.325, "PBEsol": 0.375, "RPBE": 0.315}, {"member": "Cu", "r²SCAN+rVV10": 0.313, "PBEsol": 0.325, "RPBE": 0.27}, {"member": "Zn", "r²SCAN+rVV10": 0.255, "PBEsol": 0.26, "RPBE": 0.21}, {"member": "Ga", "r²SCAN+rVV10": 0.261, "PBEsol": 0.258, "RPBE": 0.204}, {"member": "Ge", "r²SCAN+rVV10": 0.312, "PBEsol": 0.305, "RPBE": 0.27}, {"member": "Y", "r²SCAN+rVV10": 0.041, "PBEsol": 0.025, "RPBE": 0.03}, {"member": "Zr", "note": "Its own record lists a doubt, and the adatom is only metastable on the surface. A rearranged structure has an adsorption energy of -5.58 eV in r²SCAN+rVV10.", "r²SCAN+rVV10": 0.067, "PBEsol": 0.032, "RPBE": 0.033}, {"member": "Nb", "note": "Its own record lists a doubt, and the adatom is only metastable on the surface. A rearranged structure has an adsorption energy of -4.86 eV in r²SCAN+rVV10.", "r²SCAN+rVV10": 0.166, "PBEsol": 0.128, "RPBE": 0.147}, {"member": "Mo", "note": "Its own record lists a doubt, and the adatom is only metastable on the surface. A rearranged structure has an adsorption energy of -3.43 eV in r²SCAN+rVV10.", "r²SCAN+rVV10": 0.151, "PBEsol": 0.183, "RPBE": 0.154}, {"member": "Ru", "note": "Its own record lists a doubt, and the adatom is only metastable on the surface. A rearranged structure has an adsorption energy of -4.63 eV in r²SCAN+rVV10.", "r²SCAN+rVV10": 0.495, "PBEsol": 0.437, "RPBE": 0.397}, {"member": "Rh", "r²SCAN+rVV10": 0.428, "PBEsol": 0.439, "RPBE": 0.38}, {"member": "Pd", "r²SCAN+rVV10": 0.379, "PBEsol": 0.394, "RPBE": 0.334}, {"member": "Ag", "r²SCAN+rVV10": 0.281, "PBEsol": 0.297, "RPBE": 0.234}, {"member": "In", "r²SCAN+rVV10": 0.212, "PBEsol": 0.215, "RPBE": 0.157}, {"member": "Sn", "r²SCAN+rVV10": 0.262, "PBEsol": 0.262, "RPBE": 0.227}, {"member": "Sb", "r²SCAN+rVV10": 0.339, "PBEsol": 0.337, "RPBE": 0.317}, {"member": "Hf", "note": "Its own record lists a doubt, and the adatom is only metastable on the surface. A rearranged structure has an adsorption energy of -6.15 eV in r²SCAN+rVV10.", "r²SCAN+rVV10": 0.201, "PBEsol": 0.19, "RPBE": 0.251}, {"member": "Ir", "note": "Its own record lists a doubt, and the adatom is only metastable on the surface. A rearranged structure has an adsorption energy of -6.23 eV in r²SCAN+rVV10.", "r²SCAN+rVV10": 0.527, "PBEsol": 0.537, "RPBE": 0.483}, {"member": "Pt", "r²SCAN+rVV10": 0.507, "PBEsol": 0.515, "RPBE": 0.454}, {"member": "Au", "r²SCAN+rVV10": 0.41, "PBEsol": 0.417, "RPBE": 0.339}, {"member": "Pb", "r²SCAN+rVV10": 0.211, "PBEsol": 0.212, "RPBE": 0.175}, {"member": "Bi", "r²SCAN+rVV10": 0.285, "PBEsol": 0.284, "RPBE": 0.263}]}, {"quantity": "adsorption energy, in eV", "methods_and_checks": ["Plane-wave PAW in the DFT code. Sites and paths were searched on a learned potential that was corrected to each member's first method, and were converged in every semilocal one, while any hybrid's values are single points. An adsorption energy is from the clean slab and the free atom, and is negative where the atom binds. Against 26 measured adsorption energies of metal atoms, nearly all on metals, r²SCAN+rVV10's median error is 26% (0.53 eV; always guessing the measured median gives 15%), and it binds too strongly in 21. That misses our mark of 10%."], "members": [{"member": "H", "r²SCAN+rVV10": -2.588, "PBEsol": -2.637, "RPBE": -2.284}, {"member": "B", "note": "Its own record lists a doubt, and the adatom is only metastable on the surface.", "r²SCAN+rVV10": -5.308, "PBEsol": -5.691, "RPBE": -4.717}, {"member": "N", "r²SCAN+rVV10": -4.092, "PBEsol": -4.717, "RPBE": -3.712}, {"member": "O", "r²SCAN+rVV10": -4.702, "PBEsol": -5.113, "RPBE": -4.258}, {"member": "F", "r²SCAN+rVV10": -4.282, "PBEsol": -4.468, "RPBE": -3.933}, {"member": "Na", "r²SCAN+rVV10": -2.11, "PBEsol": -2.078, "RPBE": -1.686}, {"member": "Mg", "note": "Its own record lists a doubt.", "r²SCAN+rVV10": -2.26, "PBEsol": -2.2, "RPBE": -1.57}, {"member": "Al", "r²SCAN+rVV10": -4.079, "PBEsol": -4.15, "RPBE": -3.318}, {"member": "Si", "r²SCAN+rVV10": -5.287, "PBEsol": -5.479, "RPBE": -4.485}, {"member": "P", "r²SCAN+rVV10": -4.956, "PBEsol": -5.251, "RPBE": -4.205}, {"member": "S", "r²SCAN+rVV10": -5.226, "PBEsol": -5.4, "RPBE": -4.366}, {"member": "Cl", "r²SCAN+rVV10": -3.772, "PBEsol": -3.758, "RPBE": -3.2}, {"member": "Ti", "note": "Its own record lists a doubt, and the adatom is only metastable on the surface. A rearranged structure has an adsorption energy of -4.22 eV in r²SCAN+rVV10.", "r²SCAN+rVV10": -3.981, "PBEsol": -4.639, "RPBE": -3.586}, {"member": "V", "note": "Its own record lists a doubt, and the adatom is only metastable on the surface. A rearranged structure has an adsorption energy of -3.71 eV in r²SCAN+rVV10.", "r²SCAN+rVV10": -3.486, "PBEsol": -3.989, "RPBE": -3.072}, {"member": "Cr", "r²SCAN+rVV10": -2.763, "PBEsol": -3.029, "RPBE": -2.268}, {"member": "Mn", "r²SCAN+rVV10": -3.096, "PBEsol": -3.378, "RPBE": -2.437}, {"member": "Fe", "note": "Its own record lists a doubt, and the adatom is only metastable on the surface.", "r²SCAN+rVV10": -3.678, "PBEsol": -4.042, "RPBE": -2.952}, {"member": "Co", "note": "Its own record lists a doubt, and the adatom is only metastable on the surface.", "r²SCAN+rVV10": -3.781, "PBEsol": -4.135, "RPBE": -2.979}, {"member": "Ni", "r²SCAN+rVV10": -3.804, "PBEsol": -4.474, "RPBE": -3.278}, {"member": "Cu", "r²SCAN+rVV10": -3.739, "PBEsol": -3.695, "RPBE": -2.754}, {"member": "Zn", "r²SCAN+rVV10": -1.939, "PBEsol": -1.85, "RPBE": -0.999}, {"member": "Ga", "r²SCAN+rVV10": -3.654, "PBEsol": -3.704, "RPBE": -2.763}, {"member": "Ge", "r²SCAN+rVV10": -4.783, "PBEsol": -4.925, "RPBE": -3.877}, {"member": "Y", "r²SCAN+rVV10": -4.775, "PBEsol": -5.06, "RPBE": -3.935}, {"member": "Zr", "note": "Its own record lists a doubt, and the adatom is only metastable on the surface. A rearranged structure has an adsorption energy of -5.58 eV in r²SCAN+rVV10.", "r²SCAN+rVV10": -4.914, "PBEsol": -5.718, "RPBE": -4.412}, {"member": "Nb", "note": "Its own record lists a doubt, and the adatom is only metastable on the surface. A rearranged structure has an adsorption energy of -4.86 eV in r²SCAN+rVV10.", "r²SCAN+rVV10": -4.273, "PBEsol": -5.06, "RPBE": -3.786}, {"member": "Mo", "note": "Its own record lists a doubt, and the adatom is only metastable on the surface. A rearranged structure has an adsorption energy of -3.43 eV in r²SCAN+rVV10.", "r²SCAN+rVV10": -3.061, "PBEsol": -3.675, "RPBE": -2.57}, {"member": "Ru", "note": "Its own record lists a doubt, and the adatom is only metastable on the surface. A rearranged structure has an adsorption energy of -4.63 eV in r²SCAN+rVV10.", "r²SCAN+rVV10": -4.434, "PBEsol": -5.108, "RPBE": -3.686}, {"member": "Rh", "r²SCAN+rVV10": -4.606, "PBEsol": -5.39, "RPBE": -3.989}, {"member": "Pd", "r²SCAN+rVV10": -4.371, "PBEsol": -4.322, "RPBE": -3.181}, {"member": "Ag", "r²SCAN+rVV10": -3.085, "PBEsol": -3.026, "RPBE": -2.074}, {"member": "In", "r²SCAN+rVV10": -3.35, "PBEsol": -3.356, "RPBE": -2.446}, {"member": "Sn", "r²SCAN+rVV10": -4.417, "PBEsol": -4.521, "RPBE": -3.494}, {"member": "Sb", "r²SCAN+rVV10": -4.236, "PBEsol": -4.445, "RPBE": -3.374}, {"member": "Hf", "note": "Its own record lists a doubt, and the adatom is only metastable on the surface. A rearranged structure has an adsorption energy of -6.15 eV in r²SCAN+rVV10.", "r²SCAN+rVV10": -5.485, "PBEsol": -5.951, "RPBE": -4.665}, {"member": "Ta", "note": "Its own record lists a doubt, and the adatom is only metastable on the surface. A rearranged structure has an adsorption energy of -6.15 eV in r²SCAN+rVV10.", "r²SCAN+rVV10": -5.263, "PBEsol": -5.929, "RPBE": -4.44}, {"member": "W", "note": "Its own record lists a doubt, and the adatom is only metastable on the surface. A rearranged structure has an adsorption energy of -4.91 eV in r²SCAN+rVV10.", "r²SCAN+rVV10": -4.053, "PBEsol": -4.842, "RPBE": -3.504}, {"member": "Re", "note": "Its own record lists a doubt, and the adatom is only metastable on the surface. A rearranged structure has an adsorption energy of -4.74 eV in r²SCAN+rVV10.", "r²SCAN+rVV10": -4.025, "PBEsol": -4.6, "RPBE": -3.166}, {"member": "Os", "note": "Its own record lists a doubt, and the adatom is only metastable on the surface. A rearranged structure has an adsorption energy of -5.70 eV in r²SCAN+rVV10.", "r²SCAN+rVV10": -5.149, "PBEsol": -5.781, "RPBE": -4.257}, {"member": "Ir", "note": "Its own record lists a doubt, and the adatom is only metastable on the surface. A rearranged structure has an adsorption energy of -6.23 eV in r²SCAN+rVV10.", "r²SCAN+rVV10": -5.595, "PBEsol": -6.329, "RPBE": -4.793}, {"member": "Pt", "r²SCAN+rVV10": -5.841, "PBEsol": -6.038, "RPBE": -4.734}, {"member": "Au", "r²SCAN+rVV10": -4.029, "PBEsol": -3.921, "RPBE": -2.838}, {"member": "Pb", "r²SCAN+rVV10": -3.993, "PBEsol": -4.146, "RPBE": -3.15}, {"member": "Bi", "r²SCAN+rVV10": -3.782, "PBEsol": -4.073, "RPBE": -3.028}], "agreement": {"margin": 0.02, "all methods": {"on_each_member's_sign": {"agree": 44, "disagree": 0}, "on_each_pair's_order": {"agree": 837, "disagree": 88, "too_close_to_tell": 21}}, "PBEsol against r²SCAN+rVV10": {"on_each_member's_sign": {"agree": 44, "disagree": 0}, "on_each_pair's_order": {"agree": 862, "disagree": 64, "too_close_to_tell": 20}, "mean_difference": -0.318, "mean_absolute_difference_as_percent_of_the_mean_size": 8.3, "mean_absolute_difference_in_changes_between_members_as_percent_of_their_mean_size": 31.2}, "RPBE against r²SCAN+rVV10": {"on_each_member's_sign": {"agree": 44, "disagree": 0}, "on_each_pair's_order": {"agree": 869, "disagree": 57, "too_close_to_tell": 20}, "mean_difference": 0.725, "mean_absolute_difference_as_percent_of_the_mean_size": 17.7, "mean_absolute_difference_in_changes_between_members_as_percent_of_their_mean_size": 24.3}}}, {"quantity": "barrier for hopping, in any other direction, in eV", "methods_and_checks": ["Plane-wave PAW in the DFT code. Sites and paths were searched on a learned potential that was corrected to each member's first method, and were converged in every semilocal one, while any hybrid's values are single points. A barrier for hopping is the highest saddle on the lowest route that was found from the adatom's lowest site to a copy of it, less that site's energy. On flat faces, mostly of metals, r²SCAN+rVV10's barriers have a median error of 26% against 87 measurements, which misses our mark of 20%."], "members": [{"member": "B", "note": "Its own record lists a doubt, and the adatom is only metastable on the surface.", "r²SCAN+rVV10": 1.605, "PBEsol": 1.583}, {"member": "N", "r²SCAN+rVV10": 1.042, "PBEsol": 0.954, "RPBE": 0.68}, {"member": "O", "r²SCAN+rVV10": 0.452, "PBEsol": 0.373, "RPBE": 0.275}, {"member": "Na", "r²SCAN+rVV10": 0.4, "PBEsol": 0.405, "RPBE": 0.392}, {"member": "Mg", "note": "Its own record lists a doubt.", "r²SCAN+rVV10": 0.863, "PBEsol": 0.871, "RPBE": 0.724}, {"member": "Al", "r²SCAN+rVV10": 1.136, "PBEsol": 1.142, "RPBE": 0.988}, {"member": "Si", "r²SCAN+rVV10": 1.641, "PBEsol": 1.64, "RPBE": 1.433}, {"member": "P", "r²SCAN+rVV10": 1.684, "PBEsol": 1.696, "RPBE": 1.423}, {"member": "S", "r²SCAN+rVV10": 1.05, "PBEsol": 1.063, "RPBE": 0.754}, {"member": "Ti", "note": "Its own record lists a doubt, and the adatom is only metastable on the surface. A rearranged structure has an adsorption energy of -4.22 eV in r²SCAN+rVV10.", "r²SCAN+rVV10": 1.499, "PBEsol": 1.715, "RPBE": 1.468}, {"member": "V", "note": "Its own record lists a doubt, and the adatom is only metastable on the surface. A rearranged structure has an adsorption energy of -3.71 eV in r²SCAN+rVV10.", "r²SCAN+rVV10": 1.335, "PBEsol": 1.561, "RPBE": 1.314}, {"member": "Cr", "r²SCAN+rVV10": 1.096, "PBEsol": 1.247, "RPBE": 1.005}, {"member": "Mn", "r²SCAN+rVV10": 1.063, "PBEsol": 1.24, "RPBE": 0.982}, {"member": "Fe", "note": "Its own record lists a doubt, and the adatom is only metastable on the surface.", "r²SCAN+rVV10": 1.519, "PBEsol": 1.663, "RPBE": 1.323}, {"member": "Co", "note": "Its own record lists a doubt, and the adatom is only metastable on the surface.", "r²SCAN+rVV10": 1.486, "PBEsol": 1.707, "RPBE": 1.298}, {"member": "Ni", "r²SCAN+rVV10": 1.477, "PBEsol": 1.785, "RPBE": 1.44}, {"member": "Cu", "r²SCAN+rVV10": 1.347, "PBEsol": 1.345, "RPBE": 1.036}, {"member": "Zn", "r²SCAN+rVV10": 0.784, "PBEsol": 0.787, "RPBE": 0.478}, {"member": "Ga", "r²SCAN+rVV10": 0.899, "PBEsol": 0.896, "RPBE": 0.667}, {"member": "Ge", "r²SCAN+rVV10": 1.418, "PBEsol": 1.404, "RPBE": 1.185}, {"member": "Y", "r²SCAN+rVV10": 1.445, "PBEsol": 1.46, "RPBE": 1.322}, {"member": "Zr", "note": "Its own record lists a doubt, and the adatom is only metastable on the surface. A rearranged structure has an adsorption energy of -5.58 eV in r²SCAN+rVV10.", "r²SCAN+rVV10": 1.822, "PBEsol": 1.968, "RPBE": 1.749}, {"member": "Nb", "note": "Its own record lists a doubt, and the adatom is only metastable on the surface. A rearranged structure has an adsorption energy of -4.86 eV in r²SCAN+rVV10.", "r²SCAN+rVV10": 1.74, "PBEsol": 2.064, "RPBE": 1.651}, {"member": "Mo", "note": "Its own record lists a doubt, and the adatom is only metastable on the surface. A rearranged structure has an adsorption energy of -3.43 eV in r²SCAN+rVV10.", "r²SCAN+rVV10": 1.277, "PBEsol": 1.656, "RPBE": 1.227}, {"member": "Ru", "note": "Its own record lists a doubt, and the adatom is only metastable on the surface. A rearranged structure has an adsorption energy of -4.63 eV in r²SCAN+rVV10.", "r²SCAN+rVV10": 1.907, "PBEsol": 2.206, "RPBE": 1.752}, {"member": "Rh", "r²SCAN+rVV10": 2.048, "PBEsol": 2.184, "RPBE": 1.812}, {"member": "Pd", "r²SCAN+rVV10": 1.656, "PBEsol": 1.697, "RPBE": 1.334}, {"member": "Ag", "r²SCAN+rVV10": 1.055, "PBEsol": 1.075, "RPBE": 0.754}, {"member": "In", "r²SCAN+rVV10": 0.717, "PBEsol": 0.725, "RPBE": 0.506}, {"member": "Sn", "r²SCAN+rVV10": 1.279, "PBEsol": 1.274, "RPBE": 1.07}, {"member": "Sb", "r²SCAN+rVV10": 1.528, "PBEsol": 1.536, "RPBE": 1.298}, {"member": "Hf", "note": "Its own record lists a doubt, and the adatom is only metastable on the surface. A rearranged structure has an adsorption energy of -6.15 eV in r²SCAN+rVV10.", "r²SCAN+rVV10": 2.238, "PBEsol": 2.174, "RPBE": 2.009}, {"member": "Ta", "note": "Its own record lists a doubt, and the adatom is only metastable on the surface. A rearranged structure has an adsorption energy of -6.15 eV in r²SCAN+rVV10.", "r²SCAN+rVV10": 2.238, "PBEsol": 2.414, "RPBE": 2.02}, {"member": "W", "note": "Its own record lists a doubt, and the adatom is only metastable on the surface. A rearranged structure has an adsorption energy of -4.91 eV in r²SCAN+rVV10.", "r²SCAN+rVV10": 1.729, "PBEsol": 2.198, "RPBE": 1.617}, {"member": "Re", "note": "Its own record lists a doubt, and the adatom is only metastable on the surface. A rearranged structure has an adsorption energy of -4.74 eV in r²SCAN+rVV10.", "r²SCAN+rVV10": 1.601, "PBEsol": 2.097, "RPBE": 1.497}, {"member": "Ir", "note": "Its own record lists a doubt, and the adatom is only metastable on the surface. A rearranged structure has an adsorption energy of -6.23 eV in r²SCAN+rVV10.", "r²SCAN+rVV10": 2.423, "PBEsol": 2.604, "RPBE": 2.204}, {"member": "Pt", "r²SCAN+rVV10": 2.131, "PBEsol": 2.134, "RPBE": 1.733}, {"member": "Au", "r²SCAN+rVV10": 1.158, "PBEsol": 1.185, "RPBE": 0.785}, {"member": "Pb", "r²SCAN+rVV10": 1.072, "PBEsol": 1.082, "RPBE": 0.891}, {"member": "Bi", "r²SCAN+rVV10": 1.374, "PBEsol": 1.39, "RPBE": 1.168}], "agreement": {"margin": 0.02, "all methods": {"on_each_member's_sign": {"agree": 40, "disagree": 0}, "on_each_pair's_order": {"agree": 687, "disagree": 57, "too_close_to_tell": 36}}, "PBEsol against r²SCAN+rVV10": {"on_each_member's_sign": {"agree": 40, "disagree": 0}, "on_each_pair's_order": {"agree": 705, "disagree": 45, "too_close_to_tell": 30}, "mean_difference": 0.0992, "mean_absolute_difference_as_percent_of_the_mean_size": 8.0, "mean_absolute_difference_in_changes_between_members_as_percent_of_their_mean_size": 29.4}, "RPBE against r²SCAN+rVV10": {"on_each_member's_sign": {"agree": 39, "disagree": 0}, "on_each_pair's_order": {"agree": 679, "disagree": 27, "too_close_to_tell": 35}, "mean_difference": -0.189, "mean_absolute_difference_as_percent_of_the_mean_size": 13.5, "mean_absolute_difference_in_changes_between_members_as_percent_of_their_mean_size": 21.7}}}, {"quantity": "barrier for exchange with a surface atom, in eV", "methods_and_checks": ["Plane-wave PAW in the DFT code. Sites and paths were searched on a learned potential that was corrected to each member's first method, and were converged in every semilocal one, while any hybrid's values are single points. In an exchange the adatom takes a surface atom's place, and that atom becomes the adatom. On flat faces, mostly of metals, r²SCAN+rVV10's barriers have a median error of 26% against 87 measurements, which misses our mark of 20%."], "members": [{"member": "Na", "r²SCAN+rVV10": 0.784, "PBEsol": 0.786, "RPBE": 0.574}, {"member": "Mg", "note": "Its own record lists a doubt.", "r²SCAN+rVV10": 0.326, "PBEsol": 0.331, "RPBE": 0.205}, {"member": "Al", "r²SCAN+rVV10": 0.236, "PBEsol": 0.233, "RPBE": 0.179}, {"member": "Si", "r²SCAN+rVV10": 0.332, "PBEsol": 0.321, "RPBE": 0.279}, {"member": "Ti", "note": "Its own record lists a doubt, and the adatom is only metastable on the surface. A rearranged structure has an adsorption energy of -4.22 eV in r²SCAN+rVV10.", "r²SCAN+rVV10": 0.294, "PBEsol": 0.17, "RPBE": 0.183}, {"member": "V", "note": "Its own record lists a doubt, and the adatom is only metastable on the surface. A rearranged structure has an adsorption energy of -3.71 eV in r²SCAN+rVV10.", "r²SCAN+rVV10": 0.24, "PBEsol": 0.254, "RPBE": 0.207}, {"member": "Cr", "PBEsol": 0.299, "RPBE": 0.243}, {"member": "Mn", "r²SCAN+rVV10": 0.248, "PBEsol": 0.244, "RPBE": 0.187}, {"member": "Fe", "note": "Its own record lists a doubt, and the adatom is only metastable on the surface.", "r²SCAN+rVV10": 0.425, "PBEsol": 0.353, "RPBE": 0.324}, {"member": "Co", "note": "Its own record lists a doubt, and the adatom is only metastable on the surface.", "r²SCAN+rVV10": 0.358, "PBEsol": 0.37, "RPBE": 0.3}, {"member": "Ni", "r²SCAN+rVV10": 0.344, "PBEsol": 0.361, "RPBE": 0.293}, {"member": "Cu", "r²SCAN+rVV10": 0.377, "PBEsol": 0.39, "RPBE": 0.319}, {"member": "Zn", "r²SCAN+rVV10": 0.307, "PBEsol": 0.318, "RPBE": 0.255}, {"member": "Ga", "r²SCAN+rVV10": 0.307, "PBEsol": 0.306, "RPBE": 0.25}, {"member": "Ge", "r²SCAN+rVV10": 0.401, "PBEsol": 0.382, "RPBE": 0.327}, {"member": "Y", "r²SCAN+rVV10": 0.118, "PBEsol": 0.113, "RPBE": 0.051}, {"member": "Zr", "note": "Its own record lists a doubt, and the adatom is only metastable on the surface. A rearranged structure has an adsorption energy of -5.58 eV in r²SCAN+rVV10.", "r²SCAN+rVV10": 0.071, "PBEsol": 0.034, "RPBE": 0.022}, {"member": "Nb", "note": "Its own record lists a doubt, and the adatom is only metastable on the surface. A rearranged structure has an adsorption energy of -4.86 eV in r²SCAN+rVV10.", "r²SCAN+rVV10": 0.163, "PBEsol": 0.128, "RPBE": 0.109}, {"member": "Mo", "note": "Its own record lists a doubt, and the adatom is only metastable on the surface. A rearranged structure has an adsorption energy of -3.43 eV in r²SCAN+rVV10.", "r²SCAN+rVV10": 0.234, "PBEsol": 0.161, "RPBE": 0.16}, {"member": "Ru", "note": "Its own record lists a doubt, and the adatom is only metastable on the surface. A rearranged structure has an adsorption energy of -4.63 eV in r²SCAN+rVV10.", "r²SCAN+rVV10": 0.409, "PBEsol": 0.333, "RPBE": 0.301}, {"member": "Rh", "r²SCAN+rVV10": 0.363, "PBEsol": 0.364, "RPBE": 0.322}, {"member": "Pd", "r²SCAN+rVV10": 0.403, "PBEsol": 0.407, "RPBE": 0.36}, {"member": "Ag", "r²SCAN+rVV10": 0.437, "PBEsol": 0.446, "RPBE": 0.395}, {"member": "In", "r²SCAN+rVV10": 0.321, "PBEsol": 0.323, "RPBE": 0.273}, {"member": "Sn", "r²SCAN+rVV10": 0.339, "PBEsol": 0.335, "RPBE": 0.292}, {"member": "Sb", "r²SCAN+rVV10": 0.549, "PBEsol": 0.518, "RPBE": 0.469}, {"member": "Hf", "note": "Its own record lists a doubt, and the adatom is only metastable on the surface. A rearranged structure has an adsorption energy of -6.15 eV in r²SCAN+rVV10.", "r²SCAN+rVV10": 0.039, "PBEsol": 0.036, "RPBE": 0.024}, {"member": "Ta", "note": "Its own record lists a doubt, and the adatom is only metastable on the surface. A rearranged structure has an adsorption energy of -6.15 eV in r²SCAN+rVV10.", "r²SCAN+rVV10": 0.123, "PBEsol": 0.066, "RPBE": 0.047}, {"member": "W", "note": "Its own record lists a doubt, and the adatom is only metastable on the surface. A rearranged structure has an adsorption energy of -4.91 eV in r²SCAN+rVV10.", "r²SCAN+rVV10": 0.103, "PBEsol": 0.106, "RPBE": 0.065}, {"member": "Re", "note": "Its own record lists a doubt, and the adatom is only metastable on the surface. A rearranged structure has an adsorption energy of -4.74 eV in r²SCAN+rVV10.", "r²SCAN+rVV10": 0.103, "PBEsol": 0.144, "RPBE": 0.076}, {"member": "Os", "note": "Its own record lists a doubt, and the adatom is only metastable on the surface. A rearranged structure has an adsorption energy of -5.70 eV in r²SCAN+rVV10.", "r²SCAN+rVV10": 0.314, "PBEsol": 0.244, "RPBE": 0.212}, {"member": "Ir", "note": "Its own record lists a doubt, and the adatom is only metastable on the surface. A rearranged structure has an adsorption energy of -6.23 eV in r²SCAN+rVV10.", "r²SCAN+rVV10": 0.266, "PBEsol": 0.277, "RPBE": 0.242}, {"member": "Pt", "r²SCAN+rVV10": 0.31, "PBEsol": 0.323, "RPBE": 0.288}, {"member": "Au", "r²SCAN+rVV10": 0.359, "PBEsol": 0.373, "RPBE": 0.334}, {"member": "Pb", "r²SCAN+rVV10": 0.429, "PBEsol": 0.426, "RPBE": 0.363}]}]}